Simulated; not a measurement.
{"formula": "YPt3As", "space_group": "I4mm", "property": "electric field gradients and quadrupole couplings", "method": {"name": "r²SCAN", "program": "dft", "known_error": "In our tests on 74 crystals, 83 quadrupole couplings of various elements lay typically 10% from the measured ones, and within 25% four times in five, though small ones can be far off."}, "notes": ["The gradients are for atoms at rest. Vzz is the tensor's principal value of largest size. A coupling is the size of eQVzz/h, for the isotope's tabulated quadrupole moment Q (Stone, IAEA, INDC(NDS)-0833, 2021). A site's number counts its element's sites in the structure's order.", "Spin–orbit coupling is left out, which can move the gradients at and beside Pt. In our tests it moved some heavy elements' by next to nothing, and Bi's in Bi₂Se₃ by over half."], "caution": "Some of these results are doubtful; see the notes after them.", "values": {"sites": {"Y": {"Vzz_1e21_V_per_m2": 3.78, "asymmetry": 0.0}, "Pt1": {"Vzz_1e21_V_per_m2": null}, "Pt2": {"Vzz_1e21_V_per_m2": null}, "As": {"Vzz_1e21_V_per_m2": -4.91, "asymmetry": 0.0, "Vzz_axis": "along c (towards a neighbouring Pt)", "isotope": "75As", "quadrupole_coupling_size_MHz": 37.0, "highest_NQR_line_MHz": 18.5}}}, "structure": {"cell": {"a": 4.028, "c": 11.259}, "sites": [["Y", "2a", 0, 0, 0], ["Pt", "2a", 0, 0, 0.4208], ["Pt", "4b", 0, 0.5, 0.2532], ["As", "2a", 0, 0, 0.6281]], "relaxed_in": "r²SCAN", "starting_structure": "a guess, made by putting other elements into a known structure and scaling its cell"}, "ground_state": {"method": "r²SCAN", "program": "dft", "energy_above_hull_meV_per_atom": 68, "magnetic_order": "none"}, "notes_on_the_results": {"notes": ["In 10²¹ V/m², Vzz comes out as −12.0 (asymmetry 0.00) at Pt1 and +3.95 (asymmetry 0.39) at Pt2. That isn't given as a value, since it's what is left of large parts that cancel, on which our codes have disagreed.", "By Löwdin's projections, As's p orbital along the axis of Vzz holds 1.20 electrons, and the two across it 1.21 each on average. These counts move charge from anions to cations, so they compare only between sites with like neighbours, and to about 0.03 electron. In our tests an imbalance of under 0.2 electron followed the gradient poorly.", "At Y, a coarser mesh of k-points may change the gradient by up to a quarter, or by 0.04 × 10²¹ V/m² where it is small."]}, "run_times": {"this_property": ["r²SCAN single point with electric field gradients, 2 runs (5 atoms): 32 s (2,048 k-points) and 55 s (4,000 k-points) on 4 vCPUs (AMD EPYC).", "r²SCAN single point (5 atoms, 864 k-points): 17 s on 4 vCPUs (AMD EPYC).", "Together these used 6.9 vCPU-minutes."]}}